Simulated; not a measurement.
{"material": "amorphous SiO₂/largely crystalline HfO₂ with an oxide layer of 50% Be and 50% Ra", "family": "dipole layers between amorphous silica and largely crystalline hafnia", "design": {"dopant": "Ra", "codopant": "Be", "share": 50}, "added_cations_1e14_per_cm2": {"Be": 3.63, "Ra": 3.63}, "method": "Learned potentials made this structure. NEP89 quenched the two films, and PET-MAD relaxed them, and then, with every mass set to 25 u, melted the middle of the stack at 5000 K, held it at 3200 K for 4.5 ps, cooled it to 1400 K in 9 ps and then to 100 K, and relaxed it. r²SCAN at 500 eV (PAW, Γ point, dipole correction) then relaxed it for up to 12 steps, towards 0.12 eV/Å. Atoms tagged 0 stayed where the potentials put them, and those tagged 2 moved as one body. The undoped stacks' and crystalline oxides' values were calculated beforehand in the DFT code, with the same PAW files. A threshold shift is the vacuum step of a blank, which is the same stack with a layer of HfO₂, less this stack's.", "check_against_measurements": "This method missed its check: for six elements, differences between mean shifts were 0.32 V off, where 0.25 was allowed and predicting no change gives 0.44. That supports a large change's direction, and not its size. The other quantities are unchecked. No measured shift was compared for Be. No measured shift was compared for Ra.", "limits": "There is no silicon channel, gate metal or fixed charge, and the layer was put at the interface by hand. The potentials have no explicit long-range electrostatics. PET-MAD's energies favour large dipoles more than r²SCAN's do, so it probably exaggerates differences between layers. The slab's free faces can set its gap. The melt's height is fixed by an assumed volume for each oxide, which the added thickness mostly repeats.", "note": "This is one small glass. Its step scatters from glass to glass by 0.6 to 1.2 V, depending on the layer, so only the mean of many is a prediction. A state's shares are as the DFT code divides it among the atoms, and another division would give other shares.", "zero_of_the_shifts": "The blank only adds HfO₂ to HfO₂, which should shift nothing, yet its vacuum step lies 0.26 ± 0.05 V from that of the stack with no layer, for an unknown cause. So the zero of these shifts is unsure by about that much, and those from the blank were mostly more negative than the measured ones.", "threshold_shift_of_all_cells_V": {"mean": -0.628, "standard_error": 0.077, "cells": 128, "mean_from_the_stack_with_no_layer": -0.363}, "r2SCAN": {"vacuum_step_hafnia_less_silica_eV": 0.145, "slab_gap_eV": 3.769, "highest_filled_state_shares": {"O": 0.95, "Si": 0.0, "Hf": 0.05, "Ra": 0.0, "Be": 0.0}, "lowest_empty_state_shares": {"O": 0.65, "Si": 0.12, "Hf": 0.06, "Ra": 0.14, "Be": 0.03}, "threshold_shift_V": -1.606, "largest_force_left_eV_per_angstrom": 0.079, "dopants": {"Be": {"effective_coordination_number": 2.99, "oxygen_bond_angstrom": 1.56, "share_of_its_oxygens_on_Si": 0.7, "share_of_its_oxygens_on_Hf": 0.2}, "Ra": {"effective_coordination_number": 5.97, "oxygen_bond_angstrom": 2.779, "share_of_its_oxygens_on_Si": 0.14, "share_of_its_oxygens_on_Hf": 0.86}}, "Si_O_Si_bridges": 45, "oxygens_on_one_Si": 7, "O_O_bonds": 0}, "structure_from_the_learned_potentials": {"cell_angstrom": [10.5, 10.5, 29.0], "elements": "O Si O O O O O O O O O O O Si Si Si O O Si Si O O O O Si Si O Si Si O Si O Si O O O O Si O Si Si O O O Si O O O O O Si O O O O O O O Si O Si O Si O O Si Si Si Si O O O Hf O O Hf Hf O O O O O O O O O O O O Hf O O O Hf O Hf O O O O O O Hf O Hf O O Hf Hf Hf O O Hf O O O Hf Hf O O O O Hf O Hf Hf O Hf O Hf O Hf O O Hf Hf O O O Hf O O O Hf Ra O Be Be O O O O O Be O Ra Be Ra O Ra", "tags": "0110011100010000110011011111000110010011100000101001011000011110001100111112112222211121222111121121222111221121222211221121212211222112221112121111111111111111", "positions_angstrom": [[9.02, 7.674, 6.24], [9.472, 9.49, 13.264], [5.97, 5.906, 10.723], [6.569, 7.898, 8.85], [5.704, 0.952, 7.892], [2.264, 8.457, 12.717], [7.255, 3.779, 11.896], [2.702, 1.875, 9.686], [7.184, 9.766, 6.303], [5.627, 4.313, 5.674], [6.888, 3.154, 7.559], [0.402, 2.248, 10.493], [9.786, 10.264, 6.2], [10.114, 6.482, 6.578], [3.222, 9.884, 6.521], [6.782, 3.162, 5.931], [8.517, 0.588, 12.941], [1.655, 5.861, 13.525], [4.653, 4.762, 6.94], [9.652, 3.538, 6.215], [3.698, 5.39, 9.972], [1.593, 6.582, 10.976], [3.261, 10.345, 8.073], [5.73, 2.726, 9.931], [4.493, 5.362, 11.351], [2.163, 5.85, 9.654], [2.011, 9.961, 10.464], [8.549, 7.495, 12.138], [9.175, 4.836, 8.837], [6.327, 1.685, 5.44], [5.993, 0.391, 6.368], [7.298, 9.991, 10.501], [1.803, 9.911, 12.091], [0.166, 2.249, 6.074], [3.303, 5.57, 6.516], [7.837, 6.166, 12.585], [5.41, 5.811, 7.906], [2.508, 6.942, 6.933], [2.604, 0.556, 12.909], [5.979, 2.913, 11.499], [7.804, 8.764, 9.551], [2.224, 7.022, 8.525], [3.272, 8.268, 6.44], [9.987, 6.098, 8.171], [8.67, 9.215, 6.731], [1.891, 0.118, 5.899], [8.604, 7.727, 10.534], [4.352, 3.371, 7.777], [6.21, 1.4, 12.092], [10.084, 5.055, 5.768], [0.534, 0.724, 6.603], [9.461, 4.359, 10.364], [1.067, 7.062, 6.221], [0.198, 10.078, 12.368], [4.781, 3.905, 12.038], [8.748, 9.251, 8.352], [8.274, 3.358, 5.359], [9.363, 3.619, 7.798], [5.638, 2.512, 8.365], [2.157, 3.699, 11.808], [7.6, 0.707, 11.522], [3.886, 6.424, 12.385], [9.559, 2.897, 11.072], [4.597, 10.316, 5.8], [0.81, 0.624, 8.232], [6.348, 6.304, 9.106], [1.792, 3.066, 10.354], [2.271, 6.864, 12.434], [2.168, 0.381, 9.122], [7.698, 5.417, 9.101], [7.942, 8.859, 12.797], [1.532, 4.376, 9.341], [0.153, 7.578, 18.304], [9.604, 9.367, 14.846], [7.215, 8.756, 19.857], [2.055, 0.71, 23.208], [2.059, 10.012, 19.522], [9.088, 8.898, 17.898], [3.804, 7.109, 23.64], [3.804, 9.916, 23.581], [7.303, 9.918, 23.588], [7.306, 1.859, 23.639], [3.805, 4.666, 23.586], [5.768, 0.979, 17.698], [7.284, 3.756, 19.993], [5.79, 8.848, 17.659], [9.044, 4.713, 21.632], [4.475, 2.553, 15.25], [9.053, 7.434, 21.825], [9.054, 0.712, 23.211], [5.553, 9.961, 21.627], [3.874, 3.421, 20.057], [8.84, 6.548, 19.015], [2.816, 1.932, 14.354], [0.208, 8.691, 20.032], [2.055, 5.96, 23.213], [9.135, 2.407, 14.935], [3.609, 5.812, 19.073], [9.043, 9.961, 21.626], [8.522, 0.94, 17.774], [7.302, 4.668, 23.594], [5.553, 4.712, 21.631], [5.556, 0.711, 23.212], [5.529, 3.462, 17.902], [5.315, 4.786, 19.479], [3.883, 8.925, 19.998], [3.804, 1.857, 23.638], [0.305, 3.297, 22.113], [3.984, 2.078, 17.299], [2.155, 4.424, 19.445], [2.052, 4.708, 21.63], [1.323, 3.304, 14.296], [3.806, 8.546, 22.11], [2.055, 2.182, 21.821], [5.555, 7.434, 21.827], [2.052, 9.957, 21.625], [5.5, 10.036, 19.366], [9.242, 4.669, 19.476], [0.302, 9.916, 23.578], [0.305, 7.109, 23.638], [3.51, 0.708, 18.79], [7.194, 0.834, 19.923], [0.305, 8.546, 22.108], [0.312, 3.468, 19.976], [7.304, 3.302, 22.115], [9.035, 10.234, 19.472], [7.306, 7.11, 23.641], [3.805, 3.297, 22.112], [0.676, 5.7, 18.83], [7.183, 2.252, 18.522], [0.306, 1.857, 23.637], [9.053, 5.963, 23.216], [5.557, 2.184, 21.826], [6.2, 6.024, 18.158], [7.377, 7.594, 18.07], [5.556, 5.962, 23.216], [9.055, 2.185, 21.824], [0.303, 4.667, 23.584], [8.05, 7.091, 16.08], [9.773, 6.97, 15.03], [0.349, 0.616, 19.274], [2.054, 7.431, 21.823], [2.515, 3.391, 17.753], [7.304, 8.551, 22.112], [7.172, 4.444, 15.541], [8.62, 3.686, 17.833], [1.662, 4.344, 13.137], [10.121, 3.62, 14.286], [1.851, 8.709, 18.047], [9.715, 3.049, 12.675], [0.637, 7.137, 16.35], [8.42, 1.8, 10.659], [9.648, 5.03, 14.773], [9.086, 1.934, 13.531], [2.534, 1.07, 16.041], [3.555, 7.263, 16.846], [7.282, 5.229, 11.57], [7.258, 10.299, 15.716], [9.961, 7.678, 12.966], [0.252, 2.056, 17.05]]}, "structure_after_r2SCAN": {"cell_angstrom": [10.5, 10.5, 29.0], "elements": "O Si O O O O O O O O O O O Si Si Si O O Si Si O O O O Si Si O Si Si O Si O Si O O O O Si O Si Si O O O Si O O O O O Si O O O O O O O Si O Si O Si O O Si Si Si Si O O O Hf O O Hf Hf O O O O O O O O O O O O Hf O O O Hf O Hf O O O O O O Hf O Hf O O Hf Hf Hf O O Hf O O O Hf Hf O O O O Hf O Hf Hf O Hf O Hf O Hf O O Hf Hf O O O Hf O O O Hf Ra O Be Be O O O O O Be O Ra Be Ra O Ra", "tags": "0110011100010000110011011111000110010011100000101001011000011110001100111112112222211121222111121121222111221121222211221121212211222112221112121111111111111111", "positions_angstrom": [[9.02, 7.674, 6.24], [9.5, 9.454, 13.214], [5.946, 5.895, 10.7], [6.569, 7.898, 8.85], [5.704, 0.952, 7.892], [2.238, 8.438, 12.648], [7.238, 3.774, 11.858], [2.703, 1.872, 9.662], [7.184, 9.766, 6.303], [5.627, 4.313, 5.674], [6.888, 3.154, 7.559], [0.382, 2.235, 10.414], [9.786, 10.264, 6.2], [10.114, 6.482, 6.578], [3.222, 9.884, 6.521], [6.782, 3.162, 5.931], [8.495, 0.575, 12.906], [1.635, 5.825, 13.457], [4.653, 4.762, 6.94], [9.652, 3.538, 6.215], [3.682, 5.363, 9.926], [1.552, 6.551, 10.93], [3.261, 10.345, 8.073], [5.71, 2.749, 9.915], [4.464, 5.35, 11.312], [2.147, 5.824, 9.63], [2.008, 9.939, 10.427], [8.556, 7.474, 12.098], [9.175, 4.836, 8.837], [6.327, 1.685, 5.44], [5.993, 0.391, 6.368], [7.279, 9.986, 10.48], [1.803, 9.903, 12.058], [0.166, 2.249, 6.074], [3.303, 5.57, 6.516], [7.787, 6.185, 12.55], [5.41, 5.811, 7.906], [2.508, 6.942, 6.933], [2.634, 0.542, 12.834], [5.958, 2.913, 11.489], [7.799, 8.762, 9.551], [2.224, 7.022, 8.525], [3.272, 8.268, 6.44], [9.987, 6.098, 8.171], [8.67, 9.215, 6.731], [1.891, 0.118, 5.899], [8.608, 7.71, 10.491], [4.352, 3.371, 7.777], [6.183, 1.391, 12.037], [10.084, 5.055, 5.768], [0.534, 0.724, 6.603], [9.472, 4.352, 10.348], [1.067, 7.062, 6.221], [0.198, 10.092, 12.314], [4.751, 3.904, 12.01], [8.748, 9.251, 8.352], [8.274, 3.358, 5.359], [9.363, 3.619, 7.798], [5.638, 2.512, 8.365], [2.122, 3.698, 11.753], [7.59, 0.706, 11.501], [3.857, 6.439, 12.306], [9.546, 2.87, 11.034], [4.597, 10.316, 5.8], [0.81, 0.624, 8.232], [6.348, 6.304, 9.106], [1.77, 3.056, 10.313], [2.23, 6.844, 12.388], [2.168, 0.381, 9.122], [7.698, 5.417, 9.101], [7.963, 8.841, 12.757], [1.522, 4.359, 9.275], [0.101, 7.432, 18.255], [9.664, 9.303, 14.783], [7.17, 8.607, 19.789], [2.012, 0.56, 23.125], [2.018, 9.872, 19.435], [9.039, 8.753, 17.832], [3.761, 6.959, 23.557], [3.76, 9.766, 23.498], [7.259, 9.768, 23.505], [7.262, 1.709, 23.556], [3.761, 4.516, 23.503], [5.74, 0.865, 17.584], [7.243, 3.61, 19.922], [5.758, 8.738, 17.593], [9.001, 4.563, 21.549], [4.442, 2.566, 15.168], [9.01, 7.284, 21.742], [9.01, 0.562, 23.128], [5.51, 9.811, 21.544], [3.843, 3.256, 19.972], [8.78, 6.384, 18.911], [2.798, 1.927, 14.302], [0.162, 8.55, 19.965], [2.011, 5.81, 23.13], [9.058, 2.422, 14.888], [3.566, 5.667, 19.108], [9.0, 9.811, 21.544], [8.5, 0.802, 17.729], [7.259, 4.518, 23.511], [5.51, 4.562, 21.548], [5.512, 0.561, 23.129], [5.494, 3.342, 17.825], [5.276, 4.639, 19.408], [3.846, 8.784, 19.9], [3.761, 1.707, 23.555], [0.262, 3.147, 22.03], [3.962, 1.973, 17.227], [2.115, 4.274, 19.38], [2.009, 4.558, 21.547], [1.265, 3.276, 14.254], [3.763, 8.396, 22.027], [2.012, 2.032, 21.738], [5.511, 7.284, 21.744], [2.008, 9.807, 21.542], [5.445, 9.909, 19.27], [9.21, 4.524, 19.403], [0.259, 9.766, 23.495], [0.262, 6.959, 23.555], [3.486, 0.559, 18.69], [7.136, 0.701, 19.859], [0.262, 8.396, 22.026], [0.273, 3.308, 19.889], [7.261, 3.152, 22.032], [9.006, 10.1, 19.387], [7.262, 6.96, 23.558], [3.762, 3.147, 22.029], [0.63, 5.56, 18.804], [7.151, 2.103, 18.45], [0.263, 1.707, 23.554], [9.01, 5.813, 23.133], [5.513, 2.034, 21.744], [6.1, 5.922, 18.064], [7.324, 7.471, 18.013], [5.512, 5.812, 23.134], [9.011, 2.035, 21.742], [0.26, 4.517, 23.501], [7.95, 7.079, 15.982], [9.696, 6.945, 14.987], [0.317, 0.472, 19.216], [2.011, 7.281, 21.74], [2.51, 3.292, 17.67], [7.261, 8.401, 22.03], [7.085, 4.413, 15.597], [8.576, 3.555, 17.774], [1.603, 4.312, 13.11], [10.041, 3.61, 14.281], [1.785, 8.571, 17.985], [9.702, 2.993, 12.623], [0.527, 6.969, 16.321], [8.399, 1.787, 10.603], [9.571, 5.034, 14.631], [9.036, 1.924, 13.508], [2.533, 1.002, 15.934], [3.589, 7.131, 16.985], [7.246, 5.226, 11.576], [7.275, 10.131, 15.685], [9.985, 7.656, 12.871], [0.21, 1.988, 17.01]]}, "run_times": ["melt and quench of 2 cells with the learned potential PET-MAD, 64 runs (160 atoms): 2,158 to 6,108 s each on 4 vCPUs (AMD EPYC, Intel Xeon).", "r²SCAN relaxation, 128 runs (160 atoms): 242 to 1,417 s each on 16 vCPUs (AMD EPYC, Intel Xeon).", "HSE06 single point, 4 runs (160 atoms): 644 to 973 s each on 16 vCPUs (AMD EPYC, Intel Xeon)."]}